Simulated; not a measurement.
{"formula": "Sc4MgPdGa2", "space_group": "R-3m", "property": "plasma frequency and Fermi velocity", "method": {"name": "r²SCAN", "program": "The DFT code and BoltzTraP2 26.3.1", "known_error": "In our tests on 28 metals, its plasma frequencies missed the measured ones by 13% in the median and were mostly too high, most of all in the magnets Fe and FeSn, at 1.7 and 2.6 times the measured."}, "notes": ["BoltzTraP2 interpolated the bands from 396 irreducible k-points. The sums over the Fermi surface are at 300 K, without spin–orbit coupling. The plasma frequency is Drude's, unscreened. All electrons are taken to have one mean free path λ, which isn't calculated. Correlations that make electrons heavier are left out."], "structure": {"cell": {"a": 4.782, "c": 23.412}, "sites": [["Sc", "6c", 0, 0, 0.1311], ["Sc", "6c", 0, 0, 0.3833], ["Mg", "3a", 0, 0, 0], ["Pd", "3b", 0, 0, 0.5], ["Ga", "6c", 0, 0, 0.2576]], "relaxed_in": "r²SCAN", "starting_structure": "a calculated one from the Alexandria database"}, "values": {"plasma_frequency_eV": 2.63, "rms_fermi_velocity_1e5_m_per_s": 3.57, "resistivity_times_mean_free_path_1e-16_ohm_m2": 26.4, "lowest_plasma_frequency_eV": 2.53, "highest_plasma_frequency_eV": 2.82, "resistivity_times_mean_free_path_along_best_axis_1e-16_ohm_m2": 23.2, "resistivity_times_mean_free_path_along_worst_axis_1e-16_ohm_m2": 28.4}, "ground_state": {"method": "r²SCAN", "program": "dft", "energy_above_hull_meV_per_atom": 33, "magnetic_order": "none"}, "notes_on_the_results": {"notes": ["The plasma frequency is 2.53 eV in the ab plane and 2.82 along c, with a root mean square of 2.63. On their own k-mesh, these sums have 0.40 states per eV and atom at the Fermi level.", "The resistivity times λ is 28.4 × 10⁻¹⁶ Ω m² in the ab plane and 23.2 along c, with a harmonic mean of 26.4."]}, "run_times": {"this_property": ["r²SCAN single point with band energies, 2 runs (8 atoms, 256 k-points): 13 s (bands at 58 k-points) and 14 s (bands at 144 k-points) on 4 vCPUs (AMD EPYC).", "r²SCAN single point with band energies, 3 runs (8 atoms, 256 k-points): from 9 s (bands at 320 k-points) to 10 s (bands at 396 k-points) on 16 vCPUs (AMD EPYC), summing to 29 s.", "BoltzTraP2, band interpolation and Boltzmann transport, 3 runs (8 atoms, 6 bands): from 3 s (58 irreducible k-points) to 3 s (396 irreducible k-points) on 4 vCPUs (AMD EPYC), summing to 9 s.", "Together these used 10 vCPU-minutes."]}}